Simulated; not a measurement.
{"material": "amorphous In₉₁Hf₉ oxide", "nominal_atomic_percent": {"Hf": 3.54, "In": 35.76, "O": 60.71}, "how_its_cells_were_made": "The learned potential PET-MAD-S 1.6 cooled 6 melts of about 100 atoms (starting temperature 3300 to 3900 K) at 73 to 85 K/ps, with its pressure corrected to DFT's, to 45% of their starting temperature, and then to 300 K in a few ps. VASP, in r²SCAN+rVV10 without spin, then relaxed each glass's atoms and volume at 0 K. Springs kept the hot anions from pairing. So fast a quench leaves more disorder than a real glass has, and the composition may really crystallise or unmix.", "cell": "Number 5 of 6. One cell's values scatter about the glass's.", "atoms_in_the_cell": {"Hf": 4, "In": 36, "O": 62}, "structure": {"method": "A learned potential's quench, last relaxed in r²SCAN+rVV10 by our DFT code.", "cubic_cell_side_angstrom": 11.036, "positions_angstrom": {"Hf": [[0.88, 3.99, 4.43], [9.06, 3.68, 3.2], [6.39, 5.67, 3.4], [6.53, 1.12, 2.64]], "In": [[3.83, 3.65, 2.42], [3.02, 6.76, 4.06], [6.87, 8.91, 1.65], [3.1, 1.33, 5.11], [8.26, 8.76, 5.18], [10.43, 9.88, 7.89], [1.41, 7.76, 0.91], [8.26, 5.56, 6.28], [8.88, 6.11, 0.26], [1.04, 9.77, 4.17], [8.06, 7.93, 8.9], [1.29, 1.45, 2.14], [6.2, 3.02, 5.44], [5.92, 5.15, 8.84], [9.73, 10.39, 1.81], [2.85, 6.92, 9.13], [4.48, 6.85, 0.86], [10.64, 5.05, 8.8], [0.51, 7.03, 6.19], [4.74, 1.7, 7.99], [8.37, 2.26, 7.86], [2.8, 4.24, 7.2], [3.76, 10.05, 1.96], [6.46, 3.48, 0.31], [9.53, 0.98, 4.97], [9.65, 2.55, 10.9], [0.97, 10.46, 10.59], [2.44, 9.75, 7.03], [4.78, 9.36, 9.57], [5.97, 10.82, 5.66], [9.67, 6.99, 3.18], [1.05, 4.74, 1.13], [3.52, 1.95, 10.58], [0.76, 1.74, 7.64], [7.86, 10.8, 10.15], [5.15, 7.31, 6.6]], "O": [[4.92, 6.32, 4.77], [4.03, 0.09, 6.6], [10.45, 4.45, 10.87], [10.8, 6.59, 1.43], [4.26, 2.93, 6.33], [8.7, 8.81, 2.75], [4.9, 6.91, 9.87], [7.95, 10.72, 4.8], [7.25, 3.95, 7.28], [10.75, 0.27, 3.41], [9.02, 8.61, 7.13], [0.9, 8.42, 7.63], [9.68, 6.74, 9.46], [7.96, 1.99, 3.78], [4.62, 0.42, 9.61], [3.05, 7.97, 2.28], [5.7, 10.33, 2.79], [5.88, 7.29, 2.39], [2.24, 5.12, 2.92], [1.48, 2.97, 6.15], [2.25, 8.73, 10.26], [7.49, 4.88, 10.23], [10.8, 0.98, 0.62], [7.77, 10.98, 1.22], [8.18, 2.85, 1.42], [7.82, 7.97, 0.02], [10.6, 8.27, 4.68], [5.42, 3.88, 3.69], [1.17, 10.96, 8.58], [10.2, 5.54, 6.81], [10.19, 2.92, 4.85], [5.23, 2.04, 1.37], [9.8, 10.04, 9.89], [10.39, 5.25, 4.0], [10.28, 2.92, 8.67], [2.58, 10.98, 3.39], [6.18, 8.85, 5.76], [0.55, 9.53, 1.52], [4.25, 5.67, 7.63], [5.26, 4.95, 1.43], [0.01, 3.28, 2.41], [2.36, 2.6, 3.66], [1.31, 0.11, 5.86], [6.77, 9.62, 8.91], [5.14, 3.25, 9.63], [1.86, 5.55, 5.48], [6.64, 1.38, 6.93], [6.93, 6.64, 7.62], [2.57, 0.36, 0.68], [7.9, 6.84, 4.6], [2.42, 3.08, 0.91], [2.63, 2.45, 8.63], [5.32, 1.3, 4.34], [7.67, 4.38, 4.63], [2.33, 8.39, 5.2], [1.56, 5.52, 8.35], [2.46, 6.08, 0.14], [9.79, 0.79, 7.07], [7.95, 1.79, 9.85], [4.96, 9.09, 0.54], [8.26, 5.46, 2.24], [3.86, 8.47, 7.89]]}}, "density": {"method": "The volume that VASP's r²SCAN+rVV10 gave after the learned potential's quench.", "known_error": "It was 4% from the measured density (root mean square) in 45 oxide glasses and dense films.", "g_per_cm3": 7.21}, "thermal_conductivity": {"method": "Calculated by the harmonic theory of Allen and Feldman, in r²SCAN+rVV10 without spin, by our plane-wave PAW DFT code. That relaxed the cell's atoms again at its volume, to 0.003 eV/Å, and found its force constants by perturbation theory, at 500 eV and Γ. They were interpolated to 4×4×4 wavevectors, with the long-ranged forces of the Born charges. A mode's diffusivity sums its couplings to the others by the heat flux, and we gave that sum's delta function a Gaussian's standard deviation of 0.99 meV, which is four spacings of the lower half of the modes. The modes have Bose–Einstein statistics, and the structure is frozen at every temperature. Anharmonicity, the long free paths of sound waves, any electrons' heat and a film's interfaces are left out.", "known_error": "It usually reads low, and it failed its check on films. For about 55 bulk oxide glasses at room temperature, it gave a median 0.8 of the measured value, and 0.65 to 1.1 for eight in ten. About a quarter of those were measured as diffusivities, which we multiplied by our own heat capacities. For 19 oxide and nitride films the median was 0.8 too, but that range was 0.5 to 1.6, and it predicted the changes between one laboratory's films no better than assuming none. In–Zn and In–Ga–Zn oxides read 0.45 to 0.75, and no oxide of Hf or Zr could be checked. Other temperatures are nearly unchecked, and the cold values can be much lower still, as Si₃N₄'s was at 100 K.", "cautions": ["Some of these results are doubtful; see the notes after them."], "at_300_k_w_per_m_k": 0.808, "along_x_y_and_z_at_300_k_w_per_m_k": [0.769, 0.852, 0.801], "by_temperature_w_per_m_k": {"100 K": 0.45, "150 K": 0.593, "200 K": 0.693, "250 K": 0.761, "300 K": 0.808, "400 K": 0.864, "500 K": 0.893, "600 K": 0.911}, "notes_on_the_results": {"cautions": ["In this cell, the Bragg reflections are near or over our limit for a glass, so there may be some crystalline order."]}}, "dielectric_response": {"method": "Perturbation theory in r²SCAN+rVV10 by our DFT code, on a shifted 2×2×2 mesh, with the ions' part from the harmonic modes at Γ. One soft mode can dominate that part in a cell.", "known_error": "These weren't themselves checked against measurements. In 356 oxide cells both constants were a median 2% above those of a method in VASP, whose static constant erred by about 25% against measured oxides. That one was 1.6 to 1.8 times too high for five of nine films with much La or Zr, and only 0.4 to 0.6 of the four highest measured constants, those of Nb₂O₅, SrTa₂O₆, LaLuO₃ and a bismuth borate.", "electronic_dielectric_constant": 4.47, "static_dielectric_constant": 16.0, "mean_born_charges_e": {"Hf": 4.86, "In": 3.27, "O": -2.21}}, "run_times": ["r²SCAN+rVV10 relaxation, perturbation theory with a field and Allen–Feldman sums in our DFT code (102 atoms): 799 s on 16 vCPUs (AMD EPYC)."]}